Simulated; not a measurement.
{"formula": "Ag(BF4)2", "space_group": "C2/m", "property": "dielectric response", "method": {"name": "r²SCAN+rVV10 finite displacements for the vibrations and the Born charges, by forces and Berry phases, and HSE06 perturbation theory for the electronic permittivity, at 0 K, in its magnetic order", "program": "dft", "known_error": "In our tests of this method on magnetic insulators in which HSE06 gave a value, most of them with a U, the electronic permittivity was typically 5% from the measured one (12 crystals, whose mean errors reached 10%), and the static one typically 7% (15, many measured at room temperature, whose mean errors reached 21%), but no tested crystal was made of layers or chains or had a moment on a 4d or 5d metal."}, "notes": ["Perturbation theory here doesn't take r²SCAN with spin, so the electronic permittivity is HSE06's, on the same structure.", "The indices and the reflectance, at normal incidence, hold well below the gap and above the vibrations, and the polarisability is by Clausius and Mossotti's relation. A single permittivity is a mean over directions, and the single index and the reflectance follow from the mean electronic permittivity. The principal indices are listed lowest first, and the birefringence is their spread.", "Tensors have x along a and y in the plane of a and b, and a Born tensor is that of the atom at its site's listed position, with a row for each direction of the field. An element's sites are numbered in the structure's order.", "The listed frequencies are harmonic, at Γ and transverse, with each degenerate set given once. Stability away from Γ wasn't calculated.", "The remaining notes are on the crystal's structure and ground state.", "Without a U, the gap in r²SCAN+rVV10 of a compound with moments on an open d shell can be several times too narrow.", "r²SCAN+rVV10 can choose the wrong magnetic order, or give one to a crystal that really has none."], "caution": "Some of these results are doubtful; see the notes after them.", "structure": {"cell": {"a": 8.706, "b": 5.93, "c": 4.756, "beta": 92.8}, "sites": [["Ag", "2a", 0, 0, 0], ["B", "4i", 0.3182, 0, 0.671], ["F", "4i", 0.1465, 0, 0.67], ["F", "4i", 0.3519, 0, 0.3964], ["F", "8j", 0.1334, 0.3076, 0.1838]], "relaxed_in": "r²SCAN+rVV10", "starting_structure": "a calculated one from the Alexandria database"}, "values": {"static_permittivity": 5.43, "electronic_permittivity": 2.29, "ionic_permittivity": 3.14, "refractive_index": 1.51, "principal_refractive_indices": [1.427, 1.454, 1.647], "birefringence": 0.22, "reflectance_below_the_gap": 0.042, "electronic_polarisability_Å3_per_formula_unit": 8.79, "static_permittivity_tensor": [[6.89, 0, -0.28], [0, 4.94, 0], [-0.28, 0, 4.47]], "electronic_permittivity_tensor": [[2.45, 0, -0.33], [0, 2.11, 0], [-0.33, 0, 2.3]], "born_charges_e": [{"site": "Ag", "mean": 2.4, "tensor": [[2.54, 0, -0.52], [0, 2.36, 0], [-0.36, 0, 2.29]]}, {"site": "B", "mean": 2.67, "tensor": [[3.12, 0, 0.7], [0, 2.81, 0], [-0.66, 0, 2.08]]}, {"site": "F1", "mean": -0.99, "tensor": [[-1.84, 0, 0.18], [0, -0.49, 0], [0.54, 0, -0.63]]}, {"site": "F2", "mean": -0.92, "tensor": [[-0.96, 0, 0.11], [0, -0.6, 0], [0.45, 0, -1.19]]}, {"site": "F3", "mean": -0.98, "tensor": [[-0.79, -0.57, -0.36], [-0.33, -1.45, -0.51], [-0.08, -0.3, -0.7]]}], "infrared_active_frequencies_cm-1": [69, 89, 135, 151, 182, 254, 346, 385, 495, 512, 543, 671, 838, 1048, 1186], "permittivity_that_each_adds": [0.2, 0.52, 0.07, 0.59, 0.43, 0.3, 0.0, 0.01, 0.01, 0.0, 0.07, 0.43, 0.18, 0.24, 0.11], "other_optical_frequencies_cm-1": [27, 104, 115, 129, 165, 235, 325, 366, 500, 505, 537, 717, 852, 1034, 1185], "highest_polar_longitudinal_frequency_cm-1": 1272}, "ground_state": {"method": "r²SCAN+rVV10", "program": "dft", "energy_above_hull_meV_per_atom": 11, "magnetic_order": "ferromagnetic", "kind_of_order_is_decided_in_this_method": false}, "notes_on_the_results": {"notes": ["Light that passes straight through the layers has indices of 1.454 and 1.551, which differ by 0.096.", "For a field straight across the layers the static permittivity is 4.47. Of the 3.14 that the ions add to the mean permittivity, 0.59 comes from the vibration at 151 cm⁻¹ (kinetic energy 53% Ag and 45% F), 0.52 from that at 89 cm⁻¹ (66% F and 32% Ag) and 0.43 from that at 182 cm⁻¹ (52% Ag and 46% F). The lowest vibration that adds 0.1 or more is at 69 cm⁻¹ (95% F), and adds 0.20. The polar vibrations' mean frequency, weighted by what each adds and taken over inverse squares, is 142 cm⁻¹.", "The lowest optical vibration's kinetic energy is 100% F, and the highest one's 75% B and 25% F.", "The lowest vibration at Γ, at 27 cm⁻¹, is too near zero to tell whether the crystal would distort.", "Where the gap without exact exchange is narrow or closed, as it is here, HSE06's electronic permittivity can be far off.", "The structure's symmetry forbids piezoelectricity.", "For comparison, the crystal was relaxed again and calculated wholly in PBEsol, with a U of 5 eV on Ag, without dispersion forces. Its volume there is 27.4% larger. Its gap on the k-mesh is then 1.30 eV. That gives a mean electronic permittivity of 2.48 and no firm static one, with the lowest vibration at 64i cm⁻¹. That relaxation, and any run in PBEsol with phonons or Berry phases, count in this record's times, but not in its values.", "The remaining notes are on the crystal's structure and ground state.", "The crystal's relaxation moved far from the starting structure.", "The magnetic order is undecided, since the lowest states are too close to rank with confidence.", "The gap depends on the order: in r²SCAN+rVV10 and on the same k-points, another state, with opposed spins and no net moment, has a gap that is 0.16 eV wider."]}, "run_times": {"this_property": ["r²SCAN+rVV10 finite-difference Γ-point phonons with their ground state (11 atoms, 192 k-points, spin-polarised): 2.7 min on 16 vCPUs (Intel Xeon).", "r²SCAN+rVV10 single point with Berry-phase polarisation, 21 runs (11 atoms, 392 k-points, spin-polarised): 15 to 46 s each on 16 vCPUs, summing to 9.3 min.", "HSE06 single point (11 atoms, 64 k-points, spin-polarised): 28 s on 16 vCPUs (Intel Xeon).", "HSE06 DFPT permittivity and Born charges with their ground state (11 atoms, 64 k-points, further k-points of its own for the field's response, spin-polarised): 15 min on 16 vCPUs (Intel Xeon).", "PBEsol+U single point, 4 runs (11 atoms, spin-polarised): from 7 s (36 k-points, light settings) to 11 s (80 k-points) on 4 vCPUs, summing to 37 s.", "PBEsol+U search for the lowest filling of the orbitals, 2 runs (11 atoms, spin-polarised, light settings): 5 s (3×3×3 k-mesh) and 5 s (18 k-points) on 4 vCPUs.", "PBEsol+U relaxation, 2 runs (11 atoms, spin-polarised): 10 s (60 k-points, 2 steps) and 36 s (80 k-points, 15 steps) on 4 vCPUs (AMD EPYC).", "PBEsol+U relaxation (11 atoms, 245 k-points, spin-polarised, 2 steps): 10 s on 16 vCPUs (AMD EPYC).", "PBEsol+U single point with band energies (11 atoms, 245 k-points, bands at 115 k-points, spin-polarised): 11 s on 16 vCPUs (AMD EPYC).", "PBEsol+U single point with band energies (11 atoms, 245 k-points, bands at 16 k-points, spin-polarised): 16 s on 4 vCPUs (AMD EPYC).", "PBEsol+U DFPT Γ-point phonons, permittivity and Born charges with their ground state (11 atoms, 144 k-points, further k-points of its own for the field's response, spin-polarised): 3.3 min on 16 vCPUs (Intel Xeon).", "Together these used 8.4 vCPU-hours."]}}